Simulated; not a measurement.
{"formula": "CaRuVO6", "space_group": "P-31c", "property": "effective masses", "method": {"name": "r²SCAN without spin–orbit coupling or phonons, as the bare bands' conductivity masses, averaged over each edge's carriers at 300 K", "program": "The DFT code and BoltzTraP2 26.3.1"}, "notes": ["A carrier's mass is the harmonic mean over directions.", "The distance to the next band is the least at one k-point, among the states within 0.1 eV of the edge.", "The masses are averaged over magnetic domains.", "The moments are held in their order, which a real crystal may have lost at 300 K. Another order, even of nearly the same energy, can halve or double a heavy mass.", "The remaining notes are on the crystal's structure and ground state.", "A non-collinear magnetic order, of which none was calculated, may be lower.", "r²SCAN can choose the wrong magnetic order, or give one to a crystal that really has none."], "caution": "Some of these results are doubtful; see the notes after them.", "structure": {"cell": {"a": 5.047, "c": 9.973}, "sites": [["Ca", "2b", 0, 0, 0], ["Ru", "2c", "1/3", "2/3", 0.25], ["V", "2d", "2/3", "1/3", 0.25], ["O", "12i", 0.0096, 0.3773, 0.6453]], "relaxed_in": "r²SCAN", "starting_structure": "a calculated one from the Alexandria database"}, "values": {"electron_mass_mₑ": 7.7, "electron_masses_by_direction_mₑ": {"in the ab plane": 5.6, "along c": 29}, "electron_density_of_states_mass_mₑ": 8.7, "effective_density_of_conduction_states_at_300_K_per_cm3": 6.5e+20, "distance_to_the_next_conduction_band_of_its_spin_eV": 0.0, "hole_mass_mₑ": 8.8, "hole_masses_by_direction_mₑ": {"in the ab plane": 7.5, "along c": 14}, "hole_density_of_states_mass_mₑ": 11, "effective_density_of_valence_states_at_300_K_per_cm3": 9.8e+20, "distance_to_the_next_valence_band_of_its_spin_eV": 0.0}, "ground_state": {"method": "r²SCAN", "program": "dft", "energy_above_hull_meV_per_atom": 67, "magnetic_order": "antiferromagnetic"}, "notes_on_the_results": {"notes": ["The gap of these bands, 1.17 eV, is well under HSE06's, 2.42, so their edges may be other states than the real ones, or have other shapes.", "The magnetic cell is twice as large as the crystal's primitive cell. That folds the bands, so the next band can be the same one, brought from another wavevector.", "The remaining notes are on the crystal's structure and ground state.", "Without a U, the gap in r²SCAN of a compound with moments on an open d shell can be several times too narrow.", "The ground state leaves out spin–orbit coupling, which is strong on Ru, and can change or remove the moments, and with them the order and any gap."], "on_the_method": {"known_error": "We have no test on magnets or on bands as narrow as its electrons' and holes', whose masses depend strongly on the functional, and whose real carriers often hop as small polarons."}}, "run_times": {"this_property": ["r²SCAN single point with band energies, 6 runs (36 atoms, 128 k-points, spin-polarised): from 33 s (bands at 1 k-point) to 2.3 min (bands at 320 k-points) on 16 vCPUs (AMD EPYC), summing to 8.5 min.", "BoltzTraP2, band interpolation and Boltzmann transport (36 atoms, 24 bands, 303 irreducible k-points): 9 s on 4 vCPUs (Intel Xeon).", "Together these used 2.3 vCPU-hours."]}}